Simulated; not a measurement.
{"formula": "LaNiGe2", "space_group": "Cmmm", "property": "Bader charges", "method": {"name": "r²SCAN, with Bader's analysis of the density", "program": "our DFT code", "known_error": "In our tests on over 100 crystals, our DFT code's and VASP's mean charges of an element differed by 0.01 e in the median, and by about 0.3 e at most, in perchlorates, where our DFT code's match a calculation with all the electrons."}, "notes": ["Sites are numbered by element in the order of the structure's list, and are given only where an element's atoms differ by 0.05 e or more.", "A Bader charge is not an oxidation state: in a salt it's usually smaller, and in an alloy it also counts how the atoms share the space.", "Our own script averages the atoms' charges, and gives any maximum of the density on a bond between two like atoms of a non-metal or metalloid to those atoms.", "Electrons between the atoms, as in an electride, count as an atom's unless the density has a maximum there."], "values": {"mean_charges_e": {"La": 1.5, "Ni": -0.34, "Ge": -0.58}, "charges_of_unlike_sites_e": {"Ge1": -0.43, "Ge2": -0.34, "Ge3": -0.78}, "mean_basin_volumes_Å3": {"La": 21.7, "Ni": 13.9, "Ge": 21.1}}, "structure": {"cell": {"a": 4.209, "b": 17.087, "c": 4.327}, "sites": [["La", "4i", 0, 0.3556, 0], ["Ni", "4j", 0, 0.0715, 0.5], ["Ge", "2a", 0, 0, 0], ["Ge", "2c", 0.5, 0, 0.5], ["Ge", "4j", 0, 0.2083, 0.5]], "relaxed_in": "r²SCAN", "starting_structure": "a calculated one from the Alexandria database"}, "ground_state": {"method": "r²SCAN", "program": "our DFT code", "energy_above_hull_meV_per_atom": 63, "magnetic_order": "none"}, "notes_on_the_results": {"notes": ["The remaining notes are on the crystal's structure and ground state.", "The crystal lies 63 meV per atom above another structure of this formula, one from the Materials Project in space group Cmcm."]}, "run_times": {"this_property": ["Our DFT code, r²SCAN single point with Bader charges (8 atoms, 540 k-points): 68 s on 4 vCPUs (Intel Xeon)."]}}